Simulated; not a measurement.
{"formula": "YbCo2Si2", "space_group": "I4/mmm", "property": "plasma frequency and Fermi velocity", "method": {"name": "r²SCAN", "program": "The DFT code and BoltzTraP2 26.3.1", "known_error": "In our tests on 28 metals, its plasma frequencies missed the measured ones by 13% in the median and were mostly too high, most of all in the magnets Fe and FeSn, at 1.7 and 2.6 times the measured."}, "notes": ["BoltzTraP2 interpolated the bands from 264 irreducible k-points. The sums over the Fermi surface are at 300 K, without spin–orbit coupling. The plasma frequency is Drude's, unscreened. All electrons are taken to have one mean free path λ, which isn't calculated. Correlations that make electrons heavier are left out.", "These are the figures of the magnetic order that is given, and can change much with that order.", "The remaining notes are on the crystal's structure and ground state.", "r²SCAN binds trivalent Yb too weakly, by about 0.6 eV for each Yb atom beyond its usual error, and divalent YbCl₂ by 0.4, in our tests against measurement. It also puts Yb's filled 4f levels too high, which narrows the gap of a compound of divalent Yb or closes it."], "caution": "The crystal's structure or ground state is in some doubt; see the notes after the results.", "values": {"plasma_frequency_eV": 3.68, "rms_fermi_velocity_1e5_m_per_s": 2.86, "resistivity_times_mean_free_path_1e-16_ohm_m2": 14.3, "lowest_plasma_frequency_eV": 3.15, "highest_plasma_frequency_eV": 4.56, "resistivity_times_mean_free_path_along_best_axis_1e-16_ohm_m2": 9.99, "resistivity_times_mean_free_path_along_worst_axis_1e-16_ohm_m2": 18.2, "spin_polarisation_of_current_percent": 44}, "structure": {"cell": {"a": 3.832, "c": 9.708}, "sites": [["Yb", "2a", 0, 0, 0], ["Co", "4d", 0, 0.5, 0.25], ["Si", "4e", 0, 0, 0.3707]], "relaxed_in": "r²SCAN", "starting_structure": "a calculated one from the Materials Project"}, "ground_state": {"method": "r²SCAN", "program": "dft", "energy_above_hull_meV_per_atom": 0, "magnetic_order": "ferromagnetic", "kind_of_order_is_decided_in_this_method": false}, "notes_on_the_results": {"notes": ["The plasma frequency is 3.15 eV in the ab plane and 4.56 along c, with a root mean square of 3.68.", "The resistivity times λ is 18.2 × 10⁻¹⁶ Ω m² in the ab plane and 9.99 along c, with a harmonic mean of 14.3.", "The mean plasma frequency is 3.12 eV for the majority spin and 1.95 eV for the minority spin, which add in squares. In these sums the two spins have 0.19 and 0.71 states per eV and atom, with root-mean-square velocities of 5.29 and 1.71 × 10⁵ m/s. With one relaxation time, the current's spin polarisation is 44%, in favour of the majority spin.", "The remaining notes are on the crystal's structure and ground state.", "The magnetic order is undecided, since the lowest states are too close to rank with confidence. DFT often gives a metal weak moments that the real one lacks, so this one's may not be real.", "Spin–orbit coupling takes the ground state's density of states at the Fermi level from 0.81 to 1.06 per eV per atom. So large a change may come from a sharp peak, and is then unreliable.", "Spin–orbit coupling takes the ground state's largest spin moment from 0.36 to 0.23 μB."]}, "run_times": {"this_property": ["r²SCAN single point with band energies (5 atoms, 1,600 k-points, bands at 100 k-points, spin-polarised): 1.7 min on 4 vCPUs (AMD EPYC).", "r²SCAN single point with band energies, 2 runs (5 atoms, 1,600 k-points, spin-polarised): 28 s (bands at 264 k-points) and 33 s (bands at 320 k-points) on 16 vCPUs (AMD EPYC).", "BoltzTraP2, band interpolation and Boltzmann transport, 2 runs (5 atoms, 14 bands): 8 s (100 irreducible k-points) and 12 s (264 irreducible k-points) on 4 vCPUs (AMD EPYC).", "Together these used 24 vCPU-minutes."]}}